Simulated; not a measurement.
{"formula": "KNa2ThF8", "space_group": "I-4m2", "property": "relaxed structure and formation energy", "method": {"name": "r²SCAN", "program": "our DFT code", "known_error": "On oxides and halides in our tests, it missed measured formation enthalpies by 0.07 eV per atom and volumes by 1% on average. Its competing phases and elements may have used any of our builds. Put on one zero, their energies agreed within 0.13 meV per atom in nine of ten, but about one magnetic run in fifty ended in another state."}, "notes": ["A learned potential took the relaxation's first steps, and DFT finished it. No distortion of lower symmetry was looked for, except any that an order of spins or orbitals brings, so the crystal may be unstable against one.", "The values with spin–orbit coupling rest on a further run, with no atom moved and the spins started along c. All the others leave it out. In our tests on ThN and ThTe, the coupling raised the formation energy by 0.01 eV per atom in our DFT code, but by 0.06 and 0.03 in VASP.", "The hull is built from a list of measured and predicted phases of these elements, in the same method. Most of those were relaxed by a learned potential and then loosely by DFT, which in a few left the potential's cell as it was.", "In our tests the cohesive energies of Th to Cm missed by up to 1 eV per atom.", "The states at the Fermi level are averaged over about 0.1 eV.", "A label such as Na1 counts that element's sites, in the structure's order.", "The formation energy is relative to bcc K, bcc Na, fcc Th and F₂ molecules.", "Our list of phases has no other structure of this formula, so none was compared.", "Thorium has no stable isotope, so this crystal is radioactive.", "r²SCAN can give a metal moments that are too large, or that the real one lacks, and can choose the wrong order."], "caution": "Some of these results are doubtful; see the notes after them.", "values": {"formation_energy_eV_per_atom": -3.308, "energy_above_hull_meV_per_atom": 91, "cohesive_energy_eV_per_atom": 4.64, "band_gap_eV": 0.0, "states_at_fermi_level_per_eV_per_atom": 0.62, "unenhanced_sommerfeld_coefficient_mJ_per_K2_per_mol_of_atoms": 1.45, "density_g_per_cm3": 4.23, "volume_Å3_per_atom": 15.34, "magnetic_order": "ferromagnetic", "kind_of_order_is_decided_in_this_method": false, "net_moment_μB_per_formula_unit": 1.0, "formation_energy_with_spin_orbit_eV_per_atom": -3.309, "band_gap_with_spin_orbit_eV": 0.0, "states_at_fermi_level_with_spin_orbit_per_eV_per_atom": 0.99, "dimensions_of_bonding": 3, "is_polar": false, "nearest_neighbours_Å": {"Th–F": 2.33, "Na–F": 2.45, "K–F": 2.6}, "neighbours": {"K": "8 F at 2.60 Å [KF₈ cube]", "Na1": "8 F at 2.49 Å [NaF₈ cube]", "Na2": "8 F at 2.45 Å [NaF₈ cube]", "Th": "8 F at 2.33 Å [ThF₈ cube]", "F": "1 Th at 2.33 Å, 2 Na at 2.45 and 2.49 Å and 1 K at 2.60 Å"}, "shortest_distances_of_other_pairs_Å": {"K–Na": 3.95, "Na–Th": 3.95}, "lowest_mixture_of_other_formulas": [{"formula": "KNaThF6", "space_group": "P-3", "share_of_atoms": 0.75, "formation_energy_eV_per_atom": -3.872, "structure_is_from": "the Materials Project"}, {"formula": "NaF", "space_group": "Fm-3m", "share_of_atoms": 0.167, "formation_energy_eV_per_atom": -2.951, "structure_is_from": "the Materials Project"}, {"formula": "F2", "space_group": "C2/c", "share_of_atoms": 0.083, "formation_energy_eV_per_atom": -0.048, "structure_is_from": "the Materials Project"}], "energy_above_that_mixture_meV_per_atom": 91}, "structure": {"cell": {"a": 5.587, "c": 11.79}, "sites": [["K", "2a", 0, 0, 0], ["Na", "2b", 0, 0, 0.5], ["Na", "2c", 0, 0.5, 0.25], ["Th", "2d", 0, 0.5, 0.75], ["F", "16j", 0.2309, 0.2499, 0.6359]], "relaxed_in": "r²SCAN", "before_relaxation": {"source": "a calculated one from the Alexandria database", "space_group": "I-4m2", "cell": {"a": 5.704, "c": 11.892}, "sites": [["K", "2a", 0, 0, 0], ["Na", "2b", 0, 0, 0.5], ["Na", "2c", 0, 0.5, 0.25], ["Th", "2d", 0, 0.5, 0.75], ["F", "16j", 0.2284, 0.2535, 0.6366]]}}, "notes_on_the_results": {"notes": ["Through its 8 F, each Na shares edges with 4 Na and 4 Th. Through its 8 F, Th shares edges with 8 Na. That count leaves out K.", "The magnetic order is undecided, since a rougher run with opposed spins, which are slight within the atomic spheres, ended near or below parallel spins and wasn't followed up.", "Its Fermi level lies about 0.3 eV below a gap of about 7.5 eV, with 1 hole between them for every 12 atoms. The crystal's carriers and moments are those of holes in its anions' p bands. A functional without exact exchange spreads such holes too far, and so can a hybrid on the same symmetric structure. A real crystal would probably trap them, on single anions or in bonds between two, and not be a magnetic metal.", "Spin–orbit coupling's change in the states at the Fermi level is so large that it may come from a sharp peak in the density of states, and is then unreliable."]}, "run_times": {"relaxation_and_ground_state": ["The learned potential PET-MAD, first guess at the structure, which DFT may not use (12 atoms): 16 s on 4 vCPUs (AMD EPYC).", "Our DFT code, r²SCAN single point, 9 runs (12 atoms): from 11 s (147 k-points, light settings) to 36 s (600 k-points) on 4 vCPUs (Intel Xeon), summing to 3.6 min.", "Our DFT code, r²SCAN single point, 3 runs (12 atoms, spin-polarised): from 9 s (147 k-points, light settings) to 14 s (600 k-points) on 16 vCPUs, summing to 34 s.", "Our DFT code, r²SCAN relaxation, 3 runs (12 atoms): from 5 s (200 k-points, 5 steps) to 25 s (200 k-points, spin-polarised, 6 steps) on 16 vCPUs, summing to 50 s.", "Our DFT code, r²SCAN single point with band energies, 2 runs (12 atoms, 600 k-points, spin-polarised): 24 s (bands at 3 k-points) and 32 s (bands at 114 k-points) on 16 vCPUs (Intel Xeon).", "Our DFT code, r²SCAN single point with density of states (12 atoms, 147 k-points, 1,176-point k-mesh for the density of states, spin-polarised): 16 s on 16 vCPUs (AMD EPYC).", "Our DFT code, r²SCAN+SOC single point with density of states (12 atoms, 147 k-points, 1,176-point k-mesh for the density of states): 55 s on 16 vCPUs (Intel Xeon).", "Together these used 72 vCPU-minutes."]}}